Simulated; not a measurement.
{"formula": "RhAuSb6", "space_group": "C2/m", "property": "Mössbauer parameters", "of": {"nucleus": "121Sb"}, "method": {"name": "r²SCAN+rVV10", "program": "dft", "known_error": "In our tests its isomer shifts missed 16 measured ones by 0.5 mm/s on average, and its quadrupole couplings missed 83 measured ones of various elements, three of them Sb's, by 10% in the median."}, "notes": ["The parameters are for atoms at rest. Velocities are for the γ ray of 37.13 keV. The coupling is eQVzz, for the ground level's tabulated quadrupole moment Q of −543 mb (Stone, IAEA, INDC(NDS)-0833, 2021). A site's number counts its element's sites in the structure's order.", "The isomer shift is against InSb, from the density at the nucleus by a straight line that is fitted to the measured shifts of 16 sites. In our tests that line put InSb itself at +0.47 mm/s, and not at zero. How well it ranks similar crystals hasn't been tested.", "Spin–orbit coupling is left out, which can move the gradients at and beside Au and Sb. In our tests it moved some heavy elements' by next to nothing, and Bi's in Bi₂Se₃ by over half."], "values": {"sites": {"Sb1": {"isomer_shift_mm_per_s": -1.87, "quadrupole_coupling_mm_per_s": 1.77, "Vzz_1e21_V_per_m2": -4.03, "asymmetry": 0.45, "Vzz_axis": "at 60° to its shortest bond (to Au)"}, "Sb2": {"isomer_shift_mm_per_s": -0.95, "quadrupole_coupling_mm_per_s": 8.25, "Vzz_1e21_V_per_m2": -18.8, "asymmetry": 0.76, "Vzz_axis": "along b"}, "Sb3": {"isomer_shift_mm_per_s": -1.55, "quadrupole_coupling_mm_per_s": 5.36, "Vzz_1e21_V_per_m2": -12.2, "asymmetry": 0.59, "Vzz_axis": "towards a neighbouring Rh"}, "Sb4": {"isomer_shift_mm_per_s": -1.49, "quadrupole_coupling_mm_per_s": 4.71, "Vzz_1e21_V_per_m2": -10.7, "asymmetry": 0.71, "Vzz_axis": "towards a neighbouring Rh"}}, "mean_isomer_shift_mm_per_s": -1.48}, "structure": {"cell": {"a": 13.35, "b": 9.442, "c": 9.512, "beta": 134.32}, "sites": [["Rh", "4e", 0.25, 0.25, 0], ["Au", "4f", 0.25, 0.25, 0.5], ["Sb", "4i", 0.1443, 0, 0.2959], ["Sb", "4i", 0.1643, 0, 0.0106], ["Sb", "8j", 0.0093, 0.3474, 0.8554], ["Sb", "8j", 0.1515, 0.155, 0.6619]], "relaxed_in": "r²SCAN+rVV10", "starting_structure": "a calculated one from the Alexandria database"}, "ground_state": {"method": "r²SCAN+rVV10", "program": "dft", "energy_above_hull_meV_per_atom": 80, "magnetic_order": "none"}, "notes_on_the_results": {"notes": ["By Löwdin's projections, Sb2's valence shell holds 1.70 s and 3.20 p electrons, of which the p orbital along the axis of Vzz holds 1.18 electrons, and the two across it 1.01 each on average; Sb3's valence shell holds 1.75 s and 3.26 p electrons, of which the p orbital along the axis of Vzz holds 1.16 electrons, and the two across it 1.05 each on average; Sb4's valence shell holds 1.75 s and 3.26 p electrons, of which the p orbital along the axis of Vzz holds 1.15 electrons, and the two across it 1.05 each on average. These counts move charge from anions to cations, so they compare only between sites with like neighbours, and to about 0.03 electron. In our tests an imbalance of under 0.2 electron followed the gradient poorly. In a few test crystals an s electron was worth about −19 mm/s of shift, and a p electron +1."]}, "run_times": {"this_property": ["r²SCAN+rVV10 single point with electric field gradients, 2 runs (16 atoms): 12 s (6×6×6 k-mesh) and 45 s (500 k-points) on 16 vCPUs.", "r²SCAN+rVV10 single point (16 atoms, 6×6×6 k-mesh): 62 s on 16 vCPUs (Intel Xeon).", "Together these used 32 vCPU-minutes."]}}